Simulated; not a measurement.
{"formula": "Rb2LiUBr6", "space_group": "Fm-3m", "property": "refractive index and optical absorption", "method": {"name": "r²SCAN+U by independent particles, moved to HSE06's gap, without excitons, local fields, phonons or spin–orbit coupling", "program": "dft", "known_error": "We have no test on magnets, and in our tests on 54 other crystals with direct gaps over 1.2 eV, it missed the refractive index measured below the gap by 3% on average."}, "notes": ["In a magnet one shift for all transitions is crude, and those within an ion's own shell, which colour many such crystals, are missing. With uranium, spin–orbit coupling could lower the edge by anything from almost nothing to about 1.2 eV, and no value from this spectrum is corrected for that. If p, d or f levels of uranium form a band edge, spin–orbit coupling mixes them, which can brighten a weak or forbidden transition, though not one that parity forbids. r²SCAN+U misplaces the f levels of uranium, so the transitions from or to them are unreliable.", "Spin–orbit coupling, which is left out, splits a partly filled f shell, and may change the gap and this spectrum markedly.", "The onsets share the error of HSE06's gap. We have no test on such magnets, and in our tests on four magnetic dioxides of actinides HSE06 missed the measured gap by 0.3 eV on average.", "The remaining notes are on the crystal's structure and ground state.", "The ground state's moments on uranium are the spins alone, without the orbital moments that spin–orbit coupling brings. The real moments on uranium, and their order, may be quite different, or they may vanish.", "In our tests on UO₂, CeO₂ and CeF₃, the gap in r²SCAN+U was about 1 to 3 eV too narrow (against the measured gaps in Chen and Kaltsoyannis, J. Phys. Chem. C 126, 11426, 2022; Lukens et al., Chemical Science, 2023; and Itoh et al., Journal of Luminescence, 2009).", "With spin–orbit coupling a gap in r²SCAN+U is usually too narrow, so it needn't be nearer the real one than the gap without.", "r²SCAN+U can choose the wrong magnetic order, or give one to a crystal that really has none."], "caution": "The crystal's structure or ground state is in some doubt; see the notes after the results.", "structure": {"cell": {"a": 11.193}, "sites": [["Rb", "8c", 0.25, 0.25, 0.25], ["Li", "4a", 0, 0, 0], ["U", "4b", 0.5, 0.5, 0.5], ["Br", "24e", 0.2419, 0, 0]], "relaxed_in": "r²SCAN+U (U = 1 eV on uranium)", "starting_structure": "a calculated one from the Alexandria database"}, "values": {"refractive_index_at_long_wavelengths": 1.79, "electronic_permittivity": 3.19, "refractive_index_at_589_nm": 1.84, "abbe_number": 13, "onset_of_direct_absorption_at_1_per_μm_eV": 2.91, "onset_above_band_gap_eV": 0.09, "onset_of_direct_absorption_at_10_per_μm_eV": 3.01, "direct_absorption_at_589_nm_per_μm": 0, "efficiency_of_an_ideal_solar_cell_0.5_μm_thick_by_direct_absorption_percent": 5.0}, "ground_state": {"method": "r²SCAN+U", "program": "dft", "energy_above_hull_meV_per_atom": 43, "magnetic_order": "ferromagnetic", "kind_of_order_is_decided_in_this_method": false}, "notes_on_the_results": {"notes": ["Every transition is moved up by 0.40 eV, which makes the least direct gap 2.87 eV, as in HSE06. The band gap in HSE06 is 2.82 eV, and without phonons nothing is absorbed between the two.", "The transition across r²SCAN+U's least direct gap, at Γ, is forbidden or nearly so: its Kane energy 2|p|²/m is under 0.01 eV. The first transition at that point whose mean Kane energy is 1 eV or more lies 0.05 eV higher.", "Up to 10 eV, the mean ε₂, smoothed by 0.1 eV, has peaks of 1.0 at 3.1 eV, 4.0 at 6.6 eV and 5.4 at 8.9 eV.", "Sunlight (AM1.5G) offers 2.9 mA/cm² above the band gap of 2.82 eV, of which a film 500 nm thick on a mirror, with no reflection at its front, absorbs 2.2. With only the radiative loss of a perfect absorber with that gap, a film's efficiency would be 5.0%.", "The remaining notes are on the crystal's structure and ground state.", "The magnetic order is undecided, since the lowest states are too close to rank with confidence. The spins lie 7.9 Å or more apart and hardly couple, so they would be paramagnetic at all but the lowest temperatures."]}, "run_times": {"this_property": ["HSE06 single point with band energies, 2 runs (10 atoms, 3×3×3 k-mesh, bands at 3 k-points, spin-polarised): 98 s to 2.3 min each on 16 vCPUs (Intel Xeon).", "PBEsol+U single point, 3 runs (10 atoms, 2×2×2 k-mesh, spin-polarised): 7 to 16 s each on 4 vCPUs (Intel Xeon), summing to 30 s.", "PBEsol+U search for the lowest filling of the orbitals (10 atoms, 2×2×2 k-mesh, spin-polarised, light settings): 63 s on 4 vCPUs (Intel Xeon).", "r²SCAN+U single point with independent-particle optics, 2 runs (10 atoms, 128 k-points, spin-polarised): 56 s (1 k-point for the optics, 33 empty bands) and 11 min (72 empty bands, k·p interpolation between the k-points) on 4 vCPUs (Intel Xeon).", "Together these used 1.9 vCPU-hours."]}}